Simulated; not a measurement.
{"material": "amorphous Si₉₃O₇ at 2.329 g/cm³", "family": "covalent amorphous films", "design": {"base": "Si", "second": "O", "second_percent": 7, "third": null, "third_percent": 0, "fourth": null, "fourth_percent": 0, "packing": 99}, "nominal_atomic_percent": {"O": 7.0, "Si": 93.0}, "method": "Learned potentials (NEPs) cooled 6 melts of about 100 atoms (starting temperature 2000 to 2200 K) at 3.4 to 60 K/ps, at the design's density. Of several coolings of each, the amorphous one of lowest energy was annealed by the learned potential PET-MAD. The amorphous ones were 6 from NEP89. r²SCAN+rVV10 then relaxed each glass's atoms at 0 K. Springs hindered gas molecules from forming while it was hot, and where there is Si they also hinder any O from bonding to C or H. The density is an input. So fast a quench leaves far more dangling bonds than a real film has, and the composition may really crystallise or unmix. VASP then calculated the cells in r²SCAN+rVV10 at one k-point, without spin. A cell counts as relaxed if no force is over 0.15 eV/Å. A learned potential proposes how the ions follow a strain or a field, and directions in which it slides are pinned. That can leave one cell's modulus a fifth too high. The moduli are Voigt's averages, an upper bound. Neighbours are counted within 0.4 Å of the sum of their covalent radii but not across four-membered rings, and their means are over the atoms other than hydrogen. The mean bond length averages each kind of bond's median, and leaves out bonds to hydrogen. The formation energy is from the elements' crystals and molecules, whose runs had their own cutoff and k-meshes, with no correction. The electrons' responses are plain r²SCAN's. The spectrum is of independent electrons on a finer mesh, with the empty bands raised by HSE06's shift. The index is at 633 nm, from ε∞ in a finite field, with that spectrum's dispersion. A defect's absorption can pull a cell's index below √ε∞.", "check_against_measurements": {"summary": "Against measurements on deposited films, at their measured densities, this method's mean error, and its root-mean-square error in a change, were: Young's modulus 15% high and 31% (9 cases, and 4 with no value); index 31% high and 76% (10 cases, and 7 with no value); dielectric constant κ 4% low and 23% (13 cases, and 1 with no value). Over amorphous materials of all sorts, they were 1% high and 2% for 50 bond lengths, and 1% high and 13% for 53 coordination numbers. The index did no better than predicting no change. No formation energy or thermal conductivity was compared.", "properties": {"Young's modulus": {"bar": "missed, with an error in a change of 31%, against a bar of 22% and 143% for predicting no change", "least_change_taken_as_resolved": "37%"}, "dielectric constant κ": {"bar": "missed, with an error in a change of 23%, against a bar of 15% and 40% for predicting no change", "least_change_taken_as_resolved": "27%"}, "mean bond length": {"bar": "missed, with an error in a change of 2.7% among films, against a bar of 2% and 22% for predicting no change", "least_change_taken_as_resolved": "4%"}, "mean coordination number": {"bar": "missed, with an error in a change of 13% (15% among films), against a bar of 10% and 69% for predicting no change", "least_change_taken_as_resolved": "17%"}}, "failed": {"refractive index": "an error in a change of 76%, against a bar of 3.5% and 18% for predicting no change"}}, "density_g_per_cm3": {"mean": 2.329, "standard_error": 0.0, "cells": 6}, "youngs_modulus_gpa": {"mean": 113.564, "standard_error": 1.969, "cells": 6}, "refractive_index": {"mean": 4.201, "standard_error": 0.007, "cells": 2}, "static_dielectric_constant": {"mean": 15.38, "standard_error": 0.048, "cells": 2}, "mean_coordination": {"mean": 3.853, "standard_error": 0.012, "cells": 6}, "mean_bond_length_angstrom": {"mean": 2.302, "standard_error": 0.002, "cells": 6}, "formation_energy_ev_per_atom": {"mean": -0.032, "standard_error": 0.007, "cells": 6}, "pressure_gpa": {"mean": 0.721, "standard_error": 0.355, "cells": 6}, "reuss_lower_bound_on_youngs_modulus_gpa": 112.166, "neighbours": {"O": {"Si": {"number": 2.024, "median_distance_angstrom": 1.639}}, "Si": {"O": {"number": 0.152, "median_distance_angstrom": 1.639}, "Si": {"number": 3.839, "median_distance_angstrom": 2.355}}}, "notes_on_the_results": {"remarks": ["Cell 1 gave no response to a field. Its gap in r²SCAN is under 0.25 eV, which is too narrow for a finite field.", "Cell 2 gave no response to a field. Its ε∞ was very uneven or far too large, as a level in the gap can make it, and is left out.", "HSE06's highest filled and lowest empty levels at Γ, which may be a defect's, lie 0.44, 0.47, 0.80, 0.72 eV apart in the cells. It puts the six levels on each side of the gap 0.36 eV further apart, on average, than r²SCAN does.", "The cells' own indices are 4.194, 4.209.", "These cells' mean spectrum absorbs at the index's wavelength (α is about 100,000 cm⁻¹), so that figure is the real part."]}, "run_times": ["melt and quenches on learned NEPs in LAMMPS, and an anneal on PET-MAD-S 1.6, 6 runs (100 atoms): 3,128 to 3,494 s each on 4 vCPUs (AMD EPYC).", "r²SCAN+rVV10 relaxation in VASP, 6 runs (100 atoms): 666 to 2,629 s each on 16 vCPUs (AMD EPYC, Intel Xeon).", "r²SCAN response to a field in VASP, with no result: 218 s on 16 vCPUs (AMD EPYC).", "r²SCAN+rVV10 elastic constants in VASP, 6 runs (100 atoms): 1,421 to 2,400 s each on 16 vCPUs (AMD EPYC).", "HSE06 levels in VASP, 4 runs (100 atoms): 169 to 378 s each on 16 vCPUs (AMD EPYC, Intel Xeon).", "r²SCAN optical spectrum in VASP, 4 runs (100 atoms): 782 to 1,164 s each on 16 vCPUs (AMD EPYC, Intel Xeon).", "r²SCAN response to a field in VASP, 3 runs (100 atoms): 2,292 to 3,058 s each on 16 vCPUs (AMD EPYC).", "r²SCAN+rVV10 force constants in VASP, 3 runs (100 atoms): 1,026 to 1,409 s each on 16 vCPUs (AMD EPYC)."]}